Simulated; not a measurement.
{"formula": "Cs2LiScCl6", "space_group": "R-3m", "property": "point defect", "of": {"defect": "Ba on Cs's site", "site": ["Cs", "6c", 0, 0, 0.1261]}, "method": {"name": "r²SCAN+rVV10 supercell at one k-point, searched from several starting structures in PBEsol, corrected for its size, and set against HSE06's band edges", "program": "VASP 6.6.1, with our DFT code for the band edges and the permittivity, and pydefect 0.10.1 for the correction"}, "notes": ["Charges from +1 to −1 were calculated, in a supercell of 60 atoms whose images lie 12.5 Å apart. There, at one mean-value k-point, away from Γ, VASP relaxed eleven defect structures with PBEsol, and then, with r²SCAN+rVV10, the best at each charge that the defect held. A relaxation stops, often at its first step in the second functional, once it is predicted to gain under 4 meV more in the first or 8 meV in the second, and that gain is counted. One that runs out of steps may have up to 50 meV left. The size correction (after Kumagai and Oba) uses a static permittivity of 7.4 to 8.5 by axis. Of two sites it is on the one that is lowest at a charge of +1, by 0.06 eV in PBEsol. Its other charges were started only there, and on another site its levels may differ.", "The remaining notes are on the crystal's structure and ground state.", "The gap of a halide in r²SCAN+rVV10 is typically 25 to 35% too narrow, by our tests."], "caution": "Some of these results are doubtful; see the notes after them.", "values": {"host_band_gap_eV": 5.41, "stable_charges": [1, 0], "further_charges_may_be_stable": true, "transition_levels": [{"charges": "+1/0", "above_valence_band_eV": 4.24, "below_conduction_band_eV": 1.17, "kind": "electron localised at the defect"}], "formation_energy_with_fermi_level_at_valence_band_top_eV": {"+1": -4.16, "0": 0.08}, "formation_energy_with_fermi_level_in_mid_gap_eV": -1.45, "growth_for_these_energies": {"favours_the_defect": "most", "chemical_potentials_from_elements_at_0_K_eV": {"Ba": -2.15, "Cs": -1.54}, "in_equilibrium_with": ["elemental Sc", "solid LiCl from the Materials Project", "solid BaCl₂ from the Materials Project", "solid Sc₂Cl₃ (structure by analogy)"]}, "unpaired_electrons": {"+1": 0, "0": 1}, "capture_of_a_carrier": {"charge_before": 0, "captures": "hole", "zero_phonon_line_eV": 4.24, "relaxation_energy_eV": 0.82, "mean_phonon_energy_meV": 35, "huang_rhys_factor": 23.6, "classical_barrier_to_nonradiative_capture_eV": 3.54, "emission_peak_if_radiative_eV": 3.41, "emission_width_at_300_K_eV": 0.52}}, "structure": {"cell": {"a": 7.224, "c": 35.647}, "sites": [["Cs", "6c", 0, 0, 0.1261], ["Cs", "6c", 0, 0, 0.2893], ["Li", "6c", 0, 0, 0.4109], ["Sc", "3a", 0, 0, 0], ["Sc", "3b", 0, 0, 0.5], ["Cl", "18h", 0.1588, 0.8412, 0.4583], ["Cl", "18h", 0.1627, 0.8373, 0.0401]], "relaxed_in": "r²SCAN+rVV10", "starting_structure": "a measured one from the Crystallography Open Database"}, "ground_state": {"method": "r²SCAN+rVV10", "program": "our DFT code", "energy_above_hull_meV_per_atom": 0, "magnetic_order": "none"}, "notes_on_the_results": {"notes": ["Aligned by the mean electrostatic potential, HSE06's valence-band top lies 0.57 eV below r²SCAN+rVV10's, and its conduction-band bottom 0.54 eV above r²SCAN+rVV10's, whose gap is 4.31 eV with the supercell's settings. Unless it is said below, a deep level stays put while those edges move, so its depth changes by that edge's shift.", "At the level (+1/0) the electron is localised on a single Sc (one with 6 Cl neighbours). Its energy is taken from the orbital that it fills, in the distorted cell with that orbital empty, since r²SCAN would spread it out, and moves with the conduction-band bottom from r²SCAN to HSE06. It isn't known whether the defect can turn negative, since no starting structure put a second electron into the first one's distortion.", "At a charge of +1, it has 12 Cl at 3.46 to 3.59 Å, where Cs had 12 Cl at 3.61 to 3.68 Å. At a charge of 0 the defect has the localised electron. 94% of its orbital is on one Sc. The Sc's 6 bonds to Cl, of 2.47 to 2.51 Å, lengthen by between 0.08 and 0.12 Å. Farther out, one Ba at 4.43 Å moves most, by 0.20 Å inwards.", "At a charge of 0 the defect can capture a hole from the valence-band top, which frees 4.24 eV. The atoms then move, by 3.8 amu^½ Å in mass-weighted distance, and give 0.82 eV to phonons, so the emission peaks at 3.41 eV. Of that relaxation, 0.29 eV is the correction for the cell's size, mostly for the ions' polarisation beyond it. The motion and its forces are only those within the cell. By the forces that set off that motion, the phonons' mean energy is 35 meV, and so the Huang–Rhys factor is 24. That makes the band 0.40 eV wide at half its height in the cold, and 0.52 eV at 300 K. The two states' parabolas cross 3.5 eV up, which is the classical barrier to capture without light. Any error in HSE06's gap passes into these energies. Stiff modes rule the phonons' mean energy, so the Huang–Rhys factor is a lower bound. The hole is taken from its band's edge, though by this method it first traps itself in this crystal, by 0.81 eV, which would lower the zero-phonon line by as much. In our tests in GaN, this method's emission peaks were 0.15 to 0.9 eV too low.", "At a charge of −1 the extra electrons spread widely from each of the search's usual starting structures that settled in PBEsol, whose conduction band lies too low. A DX centre isn't ruled out.", "By this method an electron also traps itself in the perfect crystal, by 0.75 eV, so no more than the rest of its depth binds it to the defect.", "Cl₂ is taken as no richer than at 1000 K and 1 bar, and all else is at 0 K. With the Fermi level less than 4.16 eV above the valence-band top its energy is below zero, so it would form until it had pushed the Fermi level back.", "Only the nearest neighbours are listed, so longer bonds may be left out. HSE06 often makes so wide a gap too narrow, by a few tenths of an eV or, in the widest, by over 2 eV, so levels may lie further from one edge or both than is given, and one just inside the true gap may be missed. The edges' error also passes into the formation energies of charged states, and of those with a shallow or localised carrier."], "on_the_method": {"known_error": "Twenty donors' levels were 0.15 eV from measured ones on average, but the seven deeper than 0.1 eV were 0.4 off and the worst 1.4; formation energies were 0.5 eV off for Schottky and Frenkel pairs, nearly all in halides, and a like calculation of neutral oxygen vacancies was 0.8 eV off."}}, "run_times": {"this_property": ["Our DFT code, r²SCAN single point, 2 runs (20 atoms): 8 s (25 k-points) and 22 s (108 k-points) on 4 vCPUs (AMD EPYC).", "Our DFT code, r²SCAN single point with band energies (20 atoms, 25 k-points, bands at 26 k-points): 11 s on 16 vCPUs (AMD EPYC).", "Our DFT code, r²SCAN single point with band energies (20 atoms, 25 k-points, bands at 3 k-points): 10 s on 4 vCPUs (AMD EPYC).", "Our DFT code, HSE06 single point (20 atoms, 16 k-points): 31 s on 16 vCPUs (AMD EPYC).", "Our DFT code, r²SCAN single point with band energies (20 atoms, 32 k-points, bands at 4 k-points): 24 s on 4 vCPUs (Intel Xeon).", "Our DFT code, r²SCAN DFPT Γ-point phonons, permittivity and Born charges with their ground state (20 atoms, 25 k-points, further k-points of its own for the field's response): 31 s on 16 vCPUs (AMD EPYC).", "pydefect, finite-size charge corrections, 17 runs: 2 to 3 s each on 4 vCPUs (AMD EPYC), summing to 41 s.", "Its runs, timed or not, include those on the perfect crystal, and any on an element, but not those behind its hull of competing phases."]}}